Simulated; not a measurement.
{"formula": "LaIrGe3", "space_group": "I4mm", "property": "phonon-limited electrical resistivity", "method": {"name": "Harmonic phonons and their coupling to the electrons by linear response in r²SCAN, without spin–orbit coupling, and then the Boltzmann equation, whose result our own script scales to the converged plasma energy", "program": "dft", "known_error": "In our tests it gave 0.35 to 1.6 times the measured resistivities of 37 compounds, and typically 0.85 times."}, "notes": ["The mesh of phonons stands for a supercell 13 Å wide. The electrons' smearing of 0.4 eV, with which the phonons were calculated, can hide a weak charge-density wave. For the sums over the Fermi surface, the phonons and their coupling were interpolated onto a much denser mesh.", "The resistivity that is given without an axis is the inverse of the conductivity's mean over directions, the mean free path is a mean too, and the plasma energy a root mean square.", "Spin–orbit coupling is left out, which may matter with Ir.", "In our tests on 20 superconductors, λ in r²SCAN was typically 1.5 times the value inferred from experiment."], "caution": "Some of these results are doubtful; see the notes after them.", "values": {"resistivity_300K_microohm_cm": 26, "resistivity_by_axis_300K_microohm_cm": {"a": 29, "c": 21}, "resistivity_rise_300K_percent_per_K": 0.36, "resistivity_77K_microohm_cm": 4.3, "resistivity_of_8nm_wire_along_best_of_three_axes_300K_microohm_cm": 37, "current_weighted_mean_free_path_300K_nm": 9.0, "drude_lifetime_300K_fs": 13, "electronic_thermal_conductivity_by_wiedemann_franz_300K_W_per_m_K": 28, "plasma_energy_eV": 3.8, "plasma_energy_by_axis_eV": {"a": 3.6, "c": 4.2}, "root_mean_square_fermi_speed_1e6_m_per_s": 0.63, "states_of_both_spins_at_fermi_level_per_eV_per_atom": 0.28, "electron_phonon_coupling_lambda": 0.33, "transport_electron_phonon_coupling": 0.32, "phonon_energy_below_which_half_of_the_transport_coupling_lies_meV": 14, "phonon_energy_below_which_half_of_the_resistivity_at_77K_lies_meV": 12}, "structure": {"cell": {"a": 4.452, "c": 10.092}, "sites": [["La", "2a", 0, 0, 0], ["Ir", "2a", 0, 0, 0.3397], ["Ge", "2a", 0, 0, 0.5781], ["Ge", "4b", 0, 0.5, 0.2365]], "relaxed_in": "r²SCAN", "starting_structure": "a calculated one from the Materials Project"}, "ground_state": {"method": "r²SCAN", "program": "dft", "energy_above_hull_meV_per_atom": 0, "magnetic_order": "none"}, "notes_on_the_results": {"notes": ["In μΩ cm, the resistivity is 1207 times the transport coupling, λ_tr, over the square of the plasma energy in eV, times 0.96 for how fully 300 K excites the phonons, and times 0.99 for the rest: the current favours the states that scatter least, and the bands change within kT of the Fermi level. The rise with temperature and the value at 77 K are by Ziman's formula, which at 77 K lay 10 to 80% above the full Boltzmann equation in our tests.", "The wire is a square one along c, the best of three directions at right angles, whose walls scatter every electron diffusely. Wires in other directions may differ: in our two tests on cubic metals, they gave up to 7% more in NiAl, and about twice as much in ReO₃.", "The mean free path isn't scaled to the converged plasma energy, and its convergence with the mesh for the Fermi surface wasn't checked. With an eighth of the points on the mesh for the Fermi surface, the resistivity comes out within 1%, and the wire's differs by under 1%. The full mesh's density of states is within 3% of the converged one. The phonons' own mesh wasn't refined. At q = (0.5, 0, 0.5) in the reciprocal axes of the cell that is given, where a distortion would double the primitive cell, the phonons are merely interpolated, so an instability there could be missed."]}, "run_times": {"this_property": ["r²SCAN single point, 2 runs (5 atoms): 6 s (5×5×5 k-mesh) and 7 s (864 k-points) on 4 vCPUs.", "r²SCAN relaxation (5 atoms, 400 k-points, 3 steps): 12 s on 4 vCPUs (Intel Xeon 6975P-C).", "r²SCAN DFPT electron–phonon coupling with its ground state, Boltzmann resistivity and Eliashberg equations (5 atoms, 432 k-points, 16-point q-mesh, 8,192-point fine k- and q-mesh): 34 min on 16 vCPUs (AMD EPYC).", "Together these used 9.2 vCPU-hours."]}}